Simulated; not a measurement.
{"series": "A radical takes an atom from the surface (the etchant: NF₂; the atom's end groups: H; the atom's bonds to the solid: 3; the kind of bond: an end group's)", "what_changes": "the surface and its site", "about": "These values are gathered from the members' own records, and the series may have further members that aren't given here. A pair of members is compared in the methods that have both. The methods disagree on it if two put it in opposite orders, each by more than any stated margin, and it's otherwise too close to tell if one is within that margin. Signs are counted likewise. A percentage is null where the mean size is within the margin. Agreement between methods doesn't show that they're right.", "quantities": [{"quantity": "the barrier from the lowest earlier minimum on the surface to the saddle, in eV", "methods_and_checks": ["Plane-wave PAW DFT on slabs in VASP 6.6.1, with no zero-point terms. A learned potential proposed the structures, r²SCAN+rVV10 converged them, and any other method is a single point on those. For five abstractions of H from silanes and germane by H or Br atoms in the gas, whose measured activation energies are 0.03 to 0.22 eV, r²SCAN+rVV10 and HSE06-D3(BJ) gave no barrier, and CCSD(T) on r²SCAN+rVV10's paths was 67% too low, so all missed our mark. These checks, and any counts of repeated searches, are from calculations in our DFT code, another code. The quickest 26 of 28 steps that were searched afresh in both codes had the same sort of outcome, though in one a search found only a part of the path. Their r²SCAN+rVV10 barriers and other energies differed by a mean 0.018 eV (under 2%), and by at most 0.05 eV but for two reaction energies (0.13 and 0.28 eV), whose searches probably found different products. The other 2 weren't compared. RPBE has no dispersion term, so can put a state that dispersion binds, as it does a large adsorbed molecule, far too high. The methods' agreement is therefore also counted without it. A value “on a cluster” is a hybrid's on the slab, corrected to the named method on a cluster that is cut from it, and so isn't independent of that hybrid's."], "members": [{"member": "4H-SiC(000-1), with one H on each top C atom; site 1; (*Si)₃CH; bond to H", "note": "Its own record lists a doubt.", "r²SCAN+rVV10": 0.77, "CCSD(T) on a cluster": 1.01, "HSE06-D3(BJ)": 0.89, "rev-vdW-DF2": 0.7, "RPBE": 0.92, "ωB97M-V on a cluster": 1.01}, {"member": "4H-SiC(0001), with one H on each top Si atom; site 1; (*C)₃SiH; bond to H", "note": "Its own record lists a doubt.", "r²SCAN+rVV10": 0.71, "CCSD(T) on a cluster": 1.0, "HSE06-D3(BJ)": 0.79, "rev-vdW-DF2": 0.56, "RPBE": 0.76, "ωB97M-V on a cluster": 0.98}, {"member": "Ge(100)-(2×1), with one H on each dimer atom; site 1; (*Ge)₂(*GeH)GeH; bond to H", "note": "Its own record lists a doubt.", "r²SCAN+rVV10": 0.27, "HSE06-D3(BJ)": 0.37, "rev-vdW-DF2": 0.11, "RPBE": 0.16, "ωB97M-V on a cluster": 0.52}, {"member": "Ge(110), with one H on each top Ge atom; site 1; (*Ge)(*GeH)₂GeH; bond to H", "note": "Its own record lists a doubt.", "r²SCAN+rVV10": 0.23, "HSE06-D3(BJ)": 0.33, "rev-vdW-DF2": 0.07, "RPBE": 0.21, "ωB97M-V on a cluster": 0.5}, {"member": "Ge(111), with one H on each top Ge atom; site 1; (*Ge)₃GeH; bond to H", "note": "Its own record lists a doubt.", "r²SCAN+rVV10": 0.23, "HSE06-D3(BJ)": 0.35, "rev-vdW-DF2": 0.1, "RPBE": 0.27, "ωB97M-V on a cluster": 0.5}, {"member": "Si(100)-(2×1), with one H on each dimer atom; site 1; (*Si)₂(*SiH)SiH; bond to H", "note": "Its own record lists a doubt.", "r²SCAN+rVV10": 0.42, "CCSD(T) on a cluster": 0.7, "HSE06-D3(BJ)": 0.5, "rev-vdW-DF2": 0.26, "RPBE": 0.34, "ωB97M-V on a cluster": 0.68}, {"member": "Si(110), with one H on each top Si atom; site 1; (*Si)(*SiH)₂SiH; bond to H", "note": "Its own record lists a doubt.", "r²SCAN+rVV10": 0.4, "CCSD(T) on a cluster": 0.7, "HSE06-D3(BJ)": 0.49, "rev-vdW-DF2": 0.25, "RPBE": 0.4, "ωB97M-V on a cluster": 0.68}, {"member": "Si(111), with one H on each top Si atom; site 1; (*Si)₃SiH; bond to H", "note": "Its own record lists a doubt.", "r²SCAN+rVV10": 0.41, "CCSD(T) on a cluster": 0.71, "HSE06-D3(BJ)": 0.51, "rev-vdW-DF2": 0.27, "RPBE": 0.43, "ωB97M-V on a cluster": 0.69}, {"member": "Si₀.₅Ge₀.₅(100)-(2×1), with one H on each dimer atom; site 1; (*Ge)₂(*SiH)GeH; bond to H", "note": "Its own record lists a doubt.", "r²SCAN+rVV10": 0.27, "CCSD(T) on a cluster": 0.56, "HSE06-D3(BJ)": 0.37, "rev-vdW-DF2": 0.11, "RPBE": 0.17, "ωB97M-V on a cluster": 0.53}, {"member": "diamond(100)-(2×1), with one H on each dimer atom; site 1; (*C)₂(*CH)CH; bond to H", "note": "Its own record lists a doubt.", "r²SCAN+rVV10": 0.96, "CCSD(T) on a cluster": 1.18, "HSE06-D3(BJ)": 1.06, "rev-vdW-DF2": 0.89, "RPBE": 1.1, "ωB97M-V on a cluster": 1.15}, {"member": "diamond(111), with one H on each top C atom; site 1; (*C)₃CH; bond to H", "note": "Its own record lists a doubt. One of its states has no gap, and so no true spin state.", "r²SCAN+rVV10": 0.88, "CCSD(T) on a cluster": 1.19, "HSE06-D3(BJ)": 1.02, "rev-vdW-DF2": 0.82, "RPBE": 1.09, "ωB97M-V on a cluster": 1.15}], "agreement": {"margin": 0.03, "all methods but CCSD(T) on a cluster and RPBE and ωB97M-V on a cluster": {"on_each_member's_sign": {"agree": 11, "disagree": 0}, "on_each_pair's_order": {"agree": 48, "disagree": 0, "too_close_to_tell": 7}}, "all methods": {"on_each_member's_sign": {"agree": 11, "disagree": 0}, "on_each_pair's_order": {"agree": 44, "disagree": 4, "too_close_to_tell": 7}}, "HSE06-D3(BJ) against r²SCAN+rVV10": {"on_each_member's_sign": {"agree": 11, "disagree": 0}, "on_each_pair's_order": {"agree": 48, "disagree": 0, "too_close_to_tell": 7}, "mean_difference": 0.103, "mean_absolute_difference_as_percent_of_the_mean_size": 20.4, "mean_absolute_difference_in_changes_between_members_as_percent_of_their_mean_size": 6.4}, "rev-vdW-DF2 against r²SCAN+rVV10": {"on_each_member's_sign": {"agree": 11, "disagree": 0}, "on_each_pair's_order": {"agree": 48, "disagree": 0, "too_close_to_tell": 7}, "mean_difference": -0.128, "mean_absolute_difference_as_percent_of_the_mean_size": 25.4, "mean_absolute_difference_in_changes_between_members_as_percent_of_their_mean_size": 13.9}, "RPBE against r²SCAN+rVV10": {"on_each_member's_sign": {"agree": 11, "disagree": 0}, "on_each_pair's_order": {"agree": 45, "disagree": 4, "too_close_to_tell": 6}, "mean_difference": 0.0273, "mean_absolute_difference_as_percent_of_the_mean_size": 16.6, "mean_absolute_difference_in_changes_between_members_as_percent_of_their_mean_size": 39.8}, "ωB97M-V on a cluster against r²SCAN+rVV10": {"on_each_member's_sign": {"agree": 11, "disagree": 0}, "on_each_pair's_order": {"agree": 44, "disagree": 0, "too_close_to_tell": 11}, "mean_difference": 0.258, "mean_absolute_difference_as_percent_of_the_mean_size": 51.2, "mean_absolute_difference_in_changes_between_members_as_percent_of_their_mean_size": 8.1}, "CCSD(T) on a cluster against r²SCAN+rVV10": {"on_each_member's_sign": {"agree": 8, "disagree": 0}, "on_each_pair's_order": {"agree": 23, "disagree": 0, "too_close_to_tell": 5}, "mean_difference": 0.279, "mean_absolute_difference_as_percent_of_the_mean_size": 46.3, "mean_absolute_difference_in_changes_between_members_as_percent_of_their_mean_size": 11.5}}}, {"quantity": "the largest rise on the whole way from the reactants to the products, any desorption included, in eV", "methods_and_checks": ["Plane-wave PAW DFT on slabs in VASP 6.6.1, with no zero-point terms. A learned potential proposed the structures, r²SCAN+rVV10 converged them, and any other method is a single point on those. For five abstractions of H from silanes and germane by H or Br atoms in the gas, whose measured activation energies are 0.03 to 0.22 eV, r²SCAN+rVV10 and HSE06-D3(BJ) gave no barrier, and CCSD(T) on r²SCAN+rVV10's paths was 67% too low, so all missed our mark. These checks, and any counts of repeated searches, are from calculations in our DFT code, another code. The quickest 26 of 28 steps that were searched afresh in both codes had the same sort of outcome, though in one a search found only a part of the path. Their r²SCAN+rVV10 barriers and other energies differed by a mean 0.018 eV (under 2%), and by at most 0.05 eV but for two reaction energies (0.13 and 0.28 eV), whose searches probably found different products. The other 2 weren't compared. RPBE has no dispersion term, so can put a state that dispersion binds, as it does a large adsorbed molecule, far too high. The methods' agreement is therefore also counted without it. A value “on a cluster” is a hybrid's on the slab, corrected to the named method on a cluster that is cut from it, and so isn't independent of that hybrid's."], "members": [{"member": "4H-SiC(000-1), with one H on each top C atom; site 1; (*Si)₃CH; bond to H", "note": "Its own record lists a doubt.", "r²SCAN+rVV10": 1.27, "CCSD(T) on a cluster": 1.22, "HSE06-D3(BJ)": 1.27, "rev-vdW-DF2": 1.25, "RPBE": 1.06, "ωB97M-V on a cluster": 1.24}, {"member": "4H-SiC(0001), with one H on each top Si atom; site 1; (*C)₃SiH; bond to H", "note": "Its own record lists a doubt.", "r²SCAN+rVV10": 0.81, "CCSD(T) on a cluster": 1.0, "HSE06-D3(BJ)": 0.79, "rev-vdW-DF2": 0.69, "RPBE": 0.8, "ωB97M-V on a cluster": 0.98}, {"member": "Ge(100)-(2×1), with one H on each dimer atom; site 1; (*Ge)₂(*GeH)GeH; bond to H", "note": "Its own record lists a doubt.", "r²SCAN+rVV10": 0.28, "HSE06-D3(BJ)": 0.37, "rev-vdW-DF2": 0.24, "RPBE": 0.3, "ωB97M-V on a cluster": 0.52}, {"member": "Ge(110), with one H on each top Ge atom; site 1; (*Ge)(*GeH)₂GeH; bond to H", "note": "Its own record lists a doubt.", "r²SCAN+rVV10": 0.25, "HSE06-D3(BJ)": 0.33, "rev-vdW-DF2": 0.23, "RPBE": 0.28, "ωB97M-V on a cluster": 0.5}, {"member": "Ge(111), with one H on each top Ge atom; site 1; (*Ge)₃GeH; bond to H", "note": "Its own record lists a doubt.", "r²SCAN+rVV10": 0.25, "HSE06-D3(BJ)": 0.35, "rev-vdW-DF2": 0.2, "RPBE": 0.34, "ωB97M-V on a cluster": 0.5}, {"member": "Si(100)-(2×1), with one H on each dimer atom; site 1; (*Si)₂(*SiH)SiH; bond to H", "note": "Its own record lists a doubt.", "r²SCAN+rVV10": 0.42, "CCSD(T) on a cluster": 0.7, "HSE06-D3(BJ)": 0.5, "rev-vdW-DF2": 0.27, "RPBE": 0.5, "ωB97M-V on a cluster": 0.68}, {"member": "Si(110), with one H on each top Si atom; site 1; (*Si)(*SiH)₂SiH; bond to H", "note": "Its own record lists a doubt.", "r²SCAN+rVV10": 0.4, "CCSD(T) on a cluster": 0.7, "HSE06-D3(BJ)": 0.49, "rev-vdW-DF2": 0.25, "RPBE": 0.48, "ωB97M-V on a cluster": 0.68}, {"member": "Si(111), with one H on each top Si atom; site 1; (*Si)₃SiH; bond to H", "note": "Its own record lists a doubt.", "r²SCAN+rVV10": 0.41, "CCSD(T) on a cluster": 0.71, "HSE06-D3(BJ)": 0.51, "rev-vdW-DF2": 0.27, "RPBE": 0.5, "ωB97M-V on a cluster": 0.69}, {"member": "Si₀.₅Ge₀.₅(100)-(2×1), with one H on each dimer atom; site 1; (*Ge)₂(*SiH)GeH; bond to H", "note": "Its own record lists a doubt.", "r²SCAN+rVV10": 0.28, "CCSD(T) on a cluster": 0.56, "HSE06-D3(BJ)": 0.37, "rev-vdW-DF2": 0.25, "RPBE": 0.31, "ωB97M-V on a cluster": 0.53}, {"member": "diamond(100)-(2×1), with one H on each dimer atom; site 1; (*C)₂(*CH)CH; bond to H", "note": "Its own record lists a doubt.", "r²SCAN+rVV10": 1.46, "CCSD(T) on a cluster": 1.43, "HSE06-D3(BJ)": 1.43, "rev-vdW-DF2": 1.43, "RPBE": 1.26, "ωB97M-V on a cluster": 1.43}, {"member": "diamond(111), with one H on each top C atom; site 1; (*C)₃CH; bond to H", "note": "Its own record lists a doubt. One of its states has no gap, and so no true spin state.", "r²SCAN+rVV10": 1.29, "CCSD(T) on a cluster": 1.27, "HSE06-D3(BJ)": 1.24, "rev-vdW-DF2": 1.28, "RPBE": 1.1, "ωB97M-V on a cluster": 1.26}], "agreement": {"margin": 0.03, "all methods but CCSD(T) on a cluster and RPBE and ωB97M-V on a cluster": {"on_each_member's_sign": {"agree": 11, "disagree": 0}, "on_each_pair's_order": {"agree": 38, "disagree": 0, "too_close_to_tell": 17}}, "all methods": {"on_each_member's_sign": {"agree": 11, "disagree": 0}, "on_each_pair's_order": {"agree": 38, "disagree": 1, "too_close_to_tell": 16}}, "HSE06-D3(BJ) against r²SCAN+rVV10": {"on_each_member's_sign": {"agree": 11, "disagree": 0}, "on_each_pair's_order": {"agree": 45, "disagree": 0, "too_close_to_tell": 10}, "mean_difference": 0.0482, "mean_absolute_difference_as_percent_of_the_mean_size": 10.3, "mean_absolute_difference_in_changes_between_members_as_percent_of_their_mean_size": 12.6}, "rev-vdW-DF2 against r²SCAN+rVV10": {"on_each_member's_sign": {"agree": 11, "disagree": 0}, "on_each_pair's_order": {"agree": 38, "disagree": 0, "too_close_to_tell": 17}, "mean_difference": -0.0691, "mean_absolute_difference_as_percent_of_the_mean_size": 10.7, "mean_absolute_difference_in_changes_between_members_as_percent_of_their_mean_size": 12.5}, "RPBE against r²SCAN+rVV10": {"on_each_member's_sign": {"agree": 11, "disagree": 0}, "on_each_pair's_order": {"agree": 45, "disagree": 0, "too_close_to_tell": 10}, "mean_difference": -0.0173, "mean_absolute_difference_as_percent_of_the_mean_size": 14.5, "mean_absolute_difference_in_changes_between_members_as_percent_of_their_mean_size": 25.7}, "ωB97M-V on a cluster against r²SCAN+rVV10": {"on_each_member's_sign": {"agree": 11, "disagree": 0}, "on_each_pair's_order": {"agree": 45, "disagree": 0, "too_close_to_tell": 10}, "mean_difference": 0.172, "mean_absolute_difference_as_percent_of_the_mean_size": 29.1, "mean_absolute_difference_in_changes_between_members_as_percent_of_their_mean_size": 26.9}, "CCSD(T) on a cluster against r²SCAN+rVV10": {"on_each_member's_sign": {"agree": 8, "disagree": 0}, "on_each_pair's_order": {"agree": 24, "disagree": 0, "too_close_to_tell": 4}, "mean_difference": 0.156, "mean_absolute_difference_as_percent_of_the_mean_size": 22.9, "mean_absolute_difference_in_changes_between_members_as_percent_of_their_mean_size": 32.5}}}, {"quantity": "the saddle's energy from the gas, in eV", "methods_and_checks": ["Plane-wave PAW DFT on slabs in VASP 6.6.1, with no zero-point terms. A learned potential proposed the structures, r²SCAN+rVV10 converged them, and any other method is a single point on those. For five abstractions of H from silanes and germane by H or Br atoms in the gas, whose measured activation energies are 0.03 to 0.22 eV, r²SCAN+rVV10 and HSE06-D3(BJ) gave no barrier, and CCSD(T) on r²SCAN+rVV10's paths was 67% too low, so all missed our mark. These checks, and any counts of repeated searches, are from calculations in our DFT code, another code. The quickest 26 of 28 steps that were searched afresh in both codes had the same sort of outcome, though in one a search found only a part of the path. Their r²SCAN+rVV10 barriers and other energies differed by a mean 0.018 eV (under 2%), and by at most 0.05 eV but for two reaction energies (0.13 and 0.28 eV), whose searches probably found different products. The other 2 weren't compared. RPBE has no dispersion term, so can put a state that dispersion binds, as it does a large adsorbed molecule, far too high. The methods' agreement is therefore also counted without it. A value “on a cluster” is a hybrid's on the slab, corrected to the named method on a cluster that is cut from it, and so isn't independent of that hybrid's."], "members": [{"member": "4H-SiC(000-1), with one H on each top C atom; site 1; (*Si)₃CH; bond to H", "note": "Its own record lists a doubt.", "r²SCAN+rVV10": 0.64, "CCSD(T) on a cluster": 0.89, "HSE06-D3(BJ)": 0.76, "rev-vdW-DF2": 0.54, "RPBE": 0.96, "ωB97M-V on a cluster": 0.89}, {"member": "4H-SiC(0001), with one H on each top Si atom; site 1; (*C)₃SiH; bond to H", "note": "Its own record lists a doubt.", "r²SCAN+rVV10": 0.6, "CCSD(T) on a cluster": 0.91, "HSE06-D3(BJ)": 0.69, "rev-vdW-DF2": 0.46, "RPBE": 0.8, "ωB97M-V on a cluster": 0.88}, {"member": "Ge(100)-(2×1), with one H on each dimer atom; site 1; (*Ge)₂(*GeH)GeH; bond to H", "note": "Its own record lists a doubt.", "r²SCAN+rVV10": 0.11, "HSE06-D3(BJ)": 0.25, "rev-vdW-DF2": -0.02, "RPBE": 0.3, "ωB97M-V on a cluster": 0.4}, {"member": "Ge(110), with one H on each top Ge atom; site 1; (*Ge)(*GeH)₂GeH; bond to H", "note": "Its own record lists a doubt.", "r²SCAN+rVV10": 0.09, "HSE06-D3(BJ)": 0.23, "rev-vdW-DF2": -0.05, "RPBE": 0.28, "ωB97M-V on a cluster": 0.39}, {"member": "Ge(111), with one H on each top Ge atom; site 1; (*Ge)₃GeH; bond to H", "note": "Its own record lists a doubt.", "r²SCAN+rVV10": 0.11, "HSE06-D3(BJ)": 0.26, "rev-vdW-DF2": 0.0, "RPBE": 0.34, "ωB97M-V on a cluster": 0.4}, {"member": "Si(100)-(2×1), with one H on each dimer atom; site 1; (*Si)₂(*SiH)SiH; bond to H", "note": "Its own record lists a doubt.", "r²SCAN+rVV10": 0.27, "CCSD(T) on a cluster": 0.6, "HSE06-D3(BJ)": 0.4, "rev-vdW-DF2": 0.14, "RPBE": 0.5, "ωB97M-V on a cluster": 0.57}, {"member": "Si(110), with one H on each top Si atom; site 1; (*Si)(*SiH)₂SiH; bond to H", "note": "Its own record lists a doubt.", "r²SCAN+rVV10": 0.27, "CCSD(T) on a cluster": 0.6, "HSE06-D3(BJ)": 0.4, "rev-vdW-DF2": 0.14, "RPBE": 0.48, "ωB97M-V on a cluster": 0.57}, {"member": "Si(111), with one H on each top Si atom; site 1; (*Si)₃SiH; bond to H", "note": "Its own record lists a doubt.", "r²SCAN+rVV10": 0.29, "CCSD(T) on a cluster": 0.62, "HSE06-D3(BJ)": 0.42, "rev-vdW-DF2": 0.17, "RPBE": 0.5, "ωB97M-V on a cluster": 0.59}, {"member": "Si₀.₅Ge₀.₅(100)-(2×1), with one H on each dimer atom; site 1; (*Ge)₂(*SiH)GeH; bond to H", "note": "Its own record lists a doubt.", "r²SCAN+rVV10": 0.12, "CCSD(T) on a cluster": 0.45, "HSE06-D3(BJ)": 0.26, "rev-vdW-DF2": -0.01, "RPBE": 0.31, "ωB97M-V on a cluster": 0.41}, {"member": "diamond(100)-(2×1), with one H on each dimer atom; site 1; (*C)₂(*CH)CH; bond to H", "note": "Its own record lists a doubt.", "r²SCAN+rVV10": 0.82, "CCSD(T) on a cluster": 1.09, "HSE06-D3(BJ)": 0.96, "rev-vdW-DF2": 0.78, "RPBE": 1.17, "ωB97M-V on a cluster": 1.06}, {"member": "diamond(111), with one H on each top C atom; site 1; (*C)₃CH; bond to H", "note": "Its own record lists a doubt. One of its states has no gap, and so no true spin state.", "r²SCAN+rVV10": 0.73, "CCSD(T) on a cluster": 1.09, "HSE06-D3(BJ)": 0.92, "rev-vdW-DF2": 0.67, "RPBE": 1.1, "ωB97M-V on a cluster": 1.04}], "agreement": {"margin": 0.03, "all methods but CCSD(T) on a cluster and RPBE and ωB97M-V on a cluster": {"on_each_member's_sign": {"agree": 7, "disagree": 1, "too_close_to_tell": 3}, "on_each_pair's_order": {"agree": 46, "disagree": 0, "too_close_to_tell": 9}}, "all methods": {"on_each_member's_sign": {"agree": 7, "disagree": 1, "too_close_to_tell": 3}, "on_each_pair's_order": {"agree": 44, "disagree": 0, "too_close_to_tell": 11}}, "HSE06-D3(BJ) against r²SCAN+rVV10": {"on_each_member's_sign": {"agree": 11, "disagree": 0}, "on_each_pair's_order": {"agree": 46, "disagree": 0, "too_close_to_tell": 9}, "mean_difference": 0.136, "mean_absolute_difference_as_percent_of_the_mean_size": 37.0, "mean_absolute_difference_in_changes_between_members_as_percent_of_their_mean_size": 7.8}, "rev-vdW-DF2 against r²SCAN+rVV10": {"on_each_member's_sign": {"agree": 7, "disagree": 1, "too_close_to_tell": 3}, "on_each_pair's_order": {"agree": 46, "disagree": 0, "too_close_to_tell": 9}, "mean_difference": -0.112, "mean_absolute_difference_as_percent_of_the_mean_size": 30.4, "mean_absolute_difference_in_changes_between_members_as_percent_of_their_mean_size": 11.0}, "RPBE against r²SCAN+rVV10": {"on_each_member's_sign": {"agree": 11, "disagree": 0}, "on_each_pair's_order": {"agree": 46, "disagree": 0, "too_close_to_tell": 9}, "mean_difference": 0.245, "mean_absolute_difference_as_percent_of_the_mean_size": 66.4, "mean_absolute_difference_in_changes_between_members_as_percent_of_their_mean_size": 23.1}, "ωB97M-V on a cluster against r²SCAN+rVV10": {"on_each_member's_sign": {"agree": 11, "disagree": 0}, "on_each_pair's_order": {"agree": 44, "disagree": 0, "too_close_to_tell": 11}, "mean_difference": 0.286, "mean_absolute_difference_as_percent_of_the_mean_size": 77.8, "mean_absolute_difference_in_changes_between_members_as_percent_of_their_mean_size": 7.4}, "CCSD(T) on a cluster against r²SCAN+rVV10": {"on_each_member's_sign": {"agree": 8, "disagree": 0}, "on_each_pair's_order": {"agree": 23, "disagree": 0, "too_close_to_tell": 5}, "mean_difference": 0.314, "mean_absolute_difference_as_percent_of_the_mean_size": 67.1, "mean_absolute_difference_in_changes_between_members_as_percent_of_their_mean_size": 13.1}}}, {"quantity": "the adsorption energy, in eV", "methods_and_checks": ["Plane-wave PAW DFT on slabs in VASP 6.6.1, with no zero-point terms. A learned potential proposed the structures, r²SCAN+rVV10 converged them, and any other method is a single point on those. For five abstractions of H from silanes and germane by H or Br atoms in the gas, whose measured activation energies are 0.03 to 0.22 eV, r²SCAN+rVV10 and HSE06-D3(BJ) gave no barrier, and CCSD(T) on r²SCAN+rVV10's paths was 67% too low, so all missed our mark. These checks, and any counts of repeated searches, are from calculations in our DFT code, another code. The quickest 26 of 28 steps that were searched afresh in both codes had the same sort of outcome, though in one a search found only a part of the path. Their r²SCAN+rVV10 barriers and other energies differed by a mean 0.018 eV (under 2%), and by at most 0.05 eV but for two reaction energies (0.13 and 0.28 eV), whose searches probably found different products. The other 2 weren't compared. RPBE has no dispersion term, so can put a state that dispersion binds, as it does a large adsorbed molecule, far too high. The methods' agreement is therefore also counted without it. A value “on a cluster” is a hybrid's on the slab, corrected to the named method on a cluster that is cut from it, and so isn't independent of that hybrid's."], "members": [{"member": "4H-SiC(000-1), with one H on each top C atom; site 1; (*Si)₃CH; bond to H", "note": "Its own record lists a doubt.", "r²SCAN+rVV10": -0.14, "CCSD(T) on a cluster": -0.12, "HSE06-D3(BJ)": -0.13, "rev-vdW-DF2": -0.17, "RPBE": 0.04, "ωB97M-V on a cluster": -0.12}, {"member": "4H-SiC(0001), with one H on each top Si atom; site 1; (*C)₃SiH; bond to H", "note": "Its own record lists a doubt.", "r²SCAN+rVV10": -0.11, "CCSD(T) on a cluster": -0.09, "HSE06-D3(BJ)": -0.1, "rev-vdW-DF2": -0.1, "RPBE": 0.04, "ωB97M-V on a cluster": -0.1}, {"member": "Ge(100)-(2×1), with one H on each dimer atom; site 1; (*Ge)₂(*GeH)GeH; bond to H", "note": "Its own record lists a doubt.", "r²SCAN+rVV10": -0.16, "HSE06-D3(BJ)": -0.12, "rev-vdW-DF2": -0.13, "RPBE": 0.14, "ωB97M-V on a cluster": -0.12}, {"member": "Ge(110), with one H on each top Ge atom; site 1; (*Ge)(*GeH)₂GeH; bond to H", "note": "Its own record lists a doubt.", "r²SCAN+rVV10": -0.13, "HSE06-D3(BJ)": -0.09, "rev-vdW-DF2": -0.12, "RPBE": 0.07, "ωB97M-V on a cluster": -0.11}, {"member": "Ge(111), with one H on each top Ge atom; site 1; (*Ge)₃GeH; bond to H", "note": "Its own record lists a doubt.", "r²SCAN+rVV10": -0.12, "HSE06-D3(BJ)": -0.09, "rev-vdW-DF2": -0.1, "RPBE": 0.08, "ωB97M-V on a cluster": -0.1}, {"member": "Si(100)-(2×1), with one H on each dimer atom; site 1; (*Si)₂(*SiH)SiH; bond to H", "note": "Its own record lists a doubt.", "r²SCAN+rVV10": -0.15, "CCSD(T) on a cluster": -0.1, "HSE06-D3(BJ)": -0.1, "rev-vdW-DF2": -0.12, "RPBE": 0.16, "ωB97M-V on a cluster": -0.11}, {"member": "Si(110), with one H on each top Si atom; site 1; (*Si)(*SiH)₂SiH; bond to H", "note": "Its own record lists a doubt.", "r²SCAN+rVV10": -0.13, "CCSD(T) on a cluster": -0.1, "HSE06-D3(BJ)": -0.09, "rev-vdW-DF2": -0.11, "RPBE": 0.08, "ωB97M-V on a cluster": -0.11}, {"member": "Si(111), with one H on each top Si atom; site 1; (*Si)₃SiH; bond to H", "note": "Its own record lists a doubt.", "r²SCAN+rVV10": -0.11, "CCSD(T) on a cluster": -0.09, "HSE06-D3(BJ)": -0.09, "rev-vdW-DF2": -0.11, "RPBE": 0.07, "ωB97M-V on a cluster": -0.1}, {"member": "Si₀.₅Ge₀.₅(100)-(2×1), with one H on each dimer atom; site 1; (*Ge)₂(*SiH)GeH; bond to H", "note": "Its own record lists a doubt.", "r²SCAN+rVV10": -0.15, "CCSD(T) on a cluster": -0.11, "HSE06-D3(BJ)": -0.11, "rev-vdW-DF2": -0.12, "RPBE": 0.14, "ωB97M-V on a cluster": -0.11}, {"member": "diamond(100)-(2×1), with one H on each dimer atom; site 1; (*C)₂(*CH)CH; bond to H", "note": "Its own record lists a doubt.", "r²SCAN+rVV10": -0.14, "CCSD(T) on a cluster": -0.09, "HSE06-D3(BJ)": -0.09, "rev-vdW-DF2": -0.12, "RPBE": 0.07, "ωB97M-V on a cluster": -0.09}, {"member": "diamond(111), with one H on each top C atom; site 1; (*C)₃CH; bond to H", "note": "Its own record lists a doubt. One of its states has no gap, and so no true spin state.", "r²SCAN+rVV10": -0.15, "CCSD(T) on a cluster": -0.1, "HSE06-D3(BJ)": -0.1, "rev-vdW-DF2": -0.16, "RPBE": 0.02, "ωB97M-V on a cluster": -0.1}], "agreement": {"margin": 0.03, "all methods but CCSD(T) on a cluster and RPBE and ωB97M-V on a cluster": {"on_each_member's_sign": {"agree": 11, "disagree": 0}, "on_each_pair's_order": {"agree": 0, "disagree": 0, "too_close_to_tell": 55}}, "all methods": {"on_each_member's_sign": {"agree": 0, "disagree": 10, "too_close_to_tell": 1}, "on_each_pair's_order": {"agree": 0, "disagree": 7, "too_close_to_tell": 48}}, "HSE06-D3(BJ) against r²SCAN+rVV10": {"on_each_member's_sign": {"agree": 11, "disagree": 0}, "on_each_pair's_order": {"agree": 0, "disagree": 0, "too_close_to_tell": 55}, "mean_difference": 0.0345, "mean_absolute_difference_as_percent_of_the_mean_size": 25.5, "mean_absolute_difference_in_changes_between_members_as_percent_of_their_mean_size": null}, "rev-vdW-DF2 against r²SCAN+rVV10": {"on_each_member's_sign": {"agree": 11, "disagree": 0}, "on_each_pair's_order": {"agree": 2, "disagree": 0, "too_close_to_tell": 53}, "mean_difference": 0.0118, "mean_absolute_difference_as_percent_of_the_mean_size": 14.1, "mean_absolute_difference_in_changes_between_members_as_percent_of_their_mean_size": null}, "RPBE against r²SCAN+rVV10": {"on_each_member's_sign": {"agree": 0, "disagree": 10, "too_close_to_tell": 1}, "on_each_pair's_order": {"agree": 1, "disagree": 7, "too_close_to_tell": 47}, "mean_difference": 0.218, "mean_absolute_difference_as_percent_of_the_mean_size": 161.1, "mean_absolute_difference_in_changes_between_members_as_percent_of_their_mean_size": null}, "ωB97M-V on a cluster against r²SCAN+rVV10": {"on_each_member's_sign": {"agree": 11, "disagree": 0}, "on_each_pair's_order": {"agree": 0, "disagree": 0, "too_close_to_tell": 55}, "mean_difference": 0.0291, "mean_absolute_difference_as_percent_of_the_mean_size": 21.5, "mean_absolute_difference_in_changes_between_members_as_percent_of_their_mean_size": null}, "CCSD(T) on a cluster against r²SCAN+rVV10": {"on_each_member's_sign": {"agree": 8, "disagree": 0}, "on_each_pair's_order": {"agree": 0, "disagree": 0, "too_close_to_tell": 28}, "mean_difference": 0.035, "mean_absolute_difference_as_percent_of_the_mean_size": 25.9, "mean_absolute_difference_in_changes_between_members_as_percent_of_their_mean_size": null}}}, {"quantity": "the reaction energy, in eV", "methods_and_checks": ["Plane-wave PAW DFT on slabs in VASP 6.6.1, with no zero-point terms. A learned potential proposed the structures, r²SCAN+rVV10 converged them, and any other method is a single point on those. For five abstractions of H from silanes and germane by H or Br atoms in the gas, whose measured activation energies are 0.03 to 0.22 eV, r²SCAN+rVV10 and HSE06-D3(BJ) gave no barrier, and CCSD(T) on r²SCAN+rVV10's paths was 67% too low, so all missed our mark. These checks, and any counts of repeated searches, are from calculations in our DFT code, another code. The quickest 26 of 28 steps that were searched afresh in both codes had the same sort of outcome, though in one a search found only a part of the path. Their r²SCAN+rVV10 barriers and other energies differed by a mean 0.018 eV (under 2%), and by at most 0.05 eV but for two reaction energies (0.13 and 0.28 eV), whose searches probably found different products. The other 2 weren't compared. RPBE has no dispersion term, so can put a state that dispersion binds, as it does a large adsorbed molecule, far too high. The methods' agreement is therefore also counted without it. A value “on a cluster” is a hybrid's on the slab, corrected to the named method on a cluster that is cut from it, and so isn't independent of that hybrid's."], "members": [{"member": "4H-SiC(000-1), with one H on each top C atom; site 1; (*Si)₃CH; bond to H", "note": "Its own record lists a doubt.", "r²SCAN+rVV10": 1.14, "CCSD(T) on a cluster": 1.1, "HSE06-D3(BJ)": 1.14, "rev-vdW-DF2": 1.08, "RPBE": 1.06, "ωB97M-V on a cluster": 1.12}, {"member": "4H-SiC(0001), with one H on each top Si atom; site 1; (*C)₃SiH; bond to H", "note": "Its own record lists a doubt.", "r²SCAN+rVV10": 0.7, "CCSD(T) on a cluster": 0.7, "HSE06-D3(BJ)": 0.67, "rev-vdW-DF2": 0.59, "RPBE": 0.56, "ωB97M-V on a cluster": 0.75}, {"member": "Ge(100)-(2×1), with one H on each dimer atom; site 1; (*Ge)₂(*GeH)GeH; bond to H", "note": "Its own record lists a doubt.", "r²SCAN+rVV10": -0.08, "HSE06-D3(BJ)": -0.17, "rev-vdW-DF2": -0.26, "RPBE": -0.23, "ωB97M-V on a cluster": -0.23}, {"member": "Ge(110), with one H on each top Ge atom; site 1; (*Ge)(*GeH)₂GeH; bond to H", "note": "Its own record lists a doubt.", "r²SCAN+rVV10": -0.08, "HSE06-D3(BJ)": -0.16, "rev-vdW-DF2": -0.27, "RPBE": -0.25, "ωB97M-V on a cluster": -0.22}, {"member": "Ge(111), with one H on each top Ge atom; site 1; (*Ge)₃GeH; bond to H", "note": "Its own record lists a doubt.", "r²SCAN+rVV10": -0.07, "HSE06-D3(BJ)": -0.15, "rev-vdW-DF2": -0.25, "RPBE": -0.23, "ωB97M-V on a cluster": -0.22}, {"member": "Si(100)-(2×1), with one H on each dimer atom; site 1; (*Si)₂(*SiH)SiH; bond to H", "note": "Its own record lists a doubt.", "r²SCAN+rVV10": 0.26, "CCSD(T) on a cluster": 0.13, "HSE06-D3(BJ)": 0.14, "rev-vdW-DF2": 0.15, "RPBE": 0.18, "ωB97M-V on a cluster": 0.16}, {"member": "Si(110), with one H on each top Si atom; site 1; (*Si)(*SiH)₂SiH; bond to H", "note": "Its own record lists a doubt.", "r²SCAN+rVV10": 0.24, "CCSD(T) on a cluster": 0.12, "HSE06-D3(BJ)": 0.13, "rev-vdW-DF2": 0.14, "RPBE": 0.15, "ωB97M-V on a cluster": 0.14}, {"member": "Si(111), with one H on each top Si atom; site 1; (*Si)₃SiH; bond to H", "note": "Its own record lists a doubt.", "r²SCAN+rVV10": 0.26, "CCSD(T) on a cluster": 0.13, "HSE06-D3(BJ)": 0.13, "rev-vdW-DF2": 0.15, "RPBE": 0.17, "ωB97M-V on a cluster": 0.15}, {"member": "Si₀.₅Ge₀.₅(100)-(2×1), with one H on each dimer atom; site 1; (*Ge)₂(*SiH)GeH; bond to H", "note": "Its own record lists a doubt.", "r²SCAN+rVV10": -0.06, "CCSD(T) on a cluster": -0.18, "HSE06-D3(BJ)": -0.16, "rev-vdW-DF2": -0.22, "RPBE": -0.19, "ωB97M-V on a cluster": -0.22}, {"member": "diamond(100)-(2×1), with one H on each dimer atom; site 1; (*C)₂(*CH)CH; bond to H", "note": "Its own record lists a doubt.", "r²SCAN+rVV10": 1.32, "CCSD(T) on a cluster": 1.34, "HSE06-D3(BJ)": 1.33, "rev-vdW-DF2": 1.31, "RPBE": 1.26, "ωB97M-V on a cluster": 1.34}, {"member": "diamond(111), with one H on each top C atom; site 1; (*C)₃CH; bond to H", "note": "Its own record lists a doubt. One of its states has no gap, and so no true spin state.", "r²SCAN+rVV10": 1.14, "CCSD(T) on a cluster": 1.17, "HSE06-D3(BJ)": 1.14, "rev-vdW-DF2": 1.12, "RPBE": 1.04, "ωB97M-V on a cluster": 1.15}], "agreement": {"margin": 0.03, "all methods but CCSD(T) on a cluster and RPBE and ωB97M-V on a cluster": {"on_each_member's_sign": {"agree": 11, "disagree": 0}, "on_each_pair's_order": {"agree": 45, "disagree": 0, "too_close_to_tell": 10}}, "all methods": {"on_each_member's_sign": {"agree": 11, "disagree": 0}, "on_each_pair's_order": {"agree": 45, "disagree": 0, "too_close_to_tell": 10}}, "HSE06-D3(BJ) against r²SCAN+rVV10": {"on_each_member's_sign": {"agree": 11, "disagree": 0}, "on_each_pair's_order": {"agree": 45, "disagree": 0, "too_close_to_tell": 10}, "mean_difference": -0.0664, "mean_absolute_difference_as_percent_of_the_mean_size": 14.0, "mean_absolute_difference_in_changes_between_members_as_percent_of_their_mean_size": 9.7}, "rev-vdW-DF2 against r²SCAN+rVV10": {"on_each_member's_sign": {"agree": 11, "disagree": 0}, "on_each_pair's_order": {"agree": 45, "disagree": 0, "too_close_to_tell": 10}, "mean_difference": -0.112, "mean_absolute_difference_as_percent_of_the_mean_size": 23.0, "mean_absolute_difference_in_changes_between_members_as_percent_of_their_mean_size": 11.8}, "RPBE against r²SCAN+rVV10": {"on_each_member's_sign": {"agree": 11, "disagree": 0}, "on_each_pair's_order": {"agree": 45, "disagree": 0, "too_close_to_tell": 10}, "mean_difference": -0.114, "mean_absolute_difference_as_percent_of_the_mean_size": 23.4, "mean_absolute_difference_in_changes_between_members_as_percent_of_their_mean_size": 7.2}, "ωB97M-V on a cluster against r²SCAN+rVV10": {"on_each_member's_sign": {"agree": 11, "disagree": 0}, "on_each_pair's_order": {"agree": 45, "disagree": 0, "too_close_to_tell": 10}, "mean_difference": -0.0773, "mean_absolute_difference_as_percent_of_the_mean_size": 18.9, "mean_absolute_difference_in_changes_between_members_as_percent_of_their_mean_size": 14.4}, "CCSD(T) on a cluster against r²SCAN+rVV10": {"on_each_member's_sign": {"agree": 8, "disagree": 0}, "on_each_pair's_order": {"agree": 24, "disagree": 0, "too_close_to_tell": 4}, "mean_difference": -0.0612, "mean_absolute_difference_as_percent_of_the_mean_size": 11.5, "mean_absolute_difference_in_changes_between_members_as_percent_of_their_mean_size": 13.4}}}]}